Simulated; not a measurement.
{"formula": "Y6MgCu2", "space_group": "Immm", "property": "electric field gradients and quadrupole couplings", "method": {"name": "r²SCAN", "program": "dft", "known_error": "In our tests on 74 crystals, none a known magnet or with a U, 83 quadrupole couplings lay typically 10% from the measured ones, but small ones can be far off, and in four salts with nearly degenerate d orbitals Fe's Mössbauer splittings were mostly 1.6 to 3 times too large."}, "notes": ["The gradients are for atoms at rest. Vzz is the tensor's principal value of largest size. A coupling is the size of eQVzz/h, for the isotope's tabulated quadrupole moment Q (Stone, IAEA, INDC(NDS)-0833, 2021). A site's number counts its element's sites in the structure's order.", "The gradients are those of the magnetic state, whose order, uneven filling of the orbitals or slight distortion can give a site a gradient or an asymmetry that the structure's symmetry forbids. Where it makes a site's atoms differ, the largest is given. An NQR line leaves out the hyperfine field of that order, which would split it."], "caution": "Some of these results are doubtful; see the notes after them.", "values": {"sites": {"Y1": {"Vzz_1e21_V_per_m2": -4.47, "asymmetry": 0.3}, "Y2": {"Vzz_1e21_V_per_m2": -0.74, "asymmetry": 0.37}, "Y3": {"Vzz_1e21_V_per_m2": -5.43, "asymmetry": 0.03}, "Mg1": {"Vzz_1e21_V_per_m2": 0.92, "asymmetry": 0.9, "isotope": "25Mg", "quadrupole_coupling_size_MHz": 4.41, "highest_NQR_line_MHz": 1.19}, "Mg2": {"Vzz_1e21_V_per_m2": 0.26, "asymmetry": 0.13, "isotope": "25Mg", "quadrupole_coupling_size_MHz": 1.25, "highest_NQR_line_MHz": 0.374}, "Cu1": {"Vzz_1e21_V_per_m2": 4.01, "asymmetry": 0.49, "Vzz_axis": "along c", "isotope": "63Cu", "quadrupole_coupling_size_MHz": 21.3, "highest_NQR_line_MHz": 11.1}, "Cu2": {"Vzz_1e21_V_per_m2": -6.09, "asymmetry": 0.65, "Vzz_axis": "along b", "isotope": "63Cu", "quadrupole_coupling_size_MHz": 32.4, "highest_NQR_line_MHz": 17.3}}}, "structure": {"cell": {"a": 9.522, "b": 9.875, "c": 10.33}, "sites": [["Y", "8l", 0, 0.1989, 0.2353], ["Y", "8m", 0.3048, 0, 0.3212], ["Y", "8n", 0.2886, 0.1836, 0], ["Mg", "2a", 0, 0, 0], ["Mg", "2c", 0.5, 0.5, 0], ["Cu", "4g", 0, 0.3516, 0], ["Cu", "4j", 0.5, 0, 0.119]], "relaxed_in": "r²SCAN", "starting_structure": "a calculated one from the Alexandria database"}, "ground_state": {"method": "r²SCAN", "program": "dft", "energy_above_hull_meV_per_atom": 23, "magnetic_order": "ferromagnetic", "kind_of_order_is_decided_in_this_method": false}, "notes_on_the_results": {"notes": ["By Löwdin's projections, Cu1's d orbitals hold 9.68 electrons, and dxy + dx²−y² − (dxz + dyz)/2 − dz² is +0.02, with z along the axis of Vzz; Cu2's d orbitals hold 9.68 electrons, and dxy + dx²−y² − (dxz + dyz)/2 − dz² is −0.01, with z along the axis of Vzz. These counts move charge from anions to cations, so they compare only between sites with like neighbours, and to about 0.03 electron. A positive imbalance makes Vzz more positive, but uneven p orbitals, which aren't counted, often outweigh it.", "At Y1, Y2, Y3, Mg1 and Mg2, a coarser mesh of k-points may change the gradient by up to a quarter, or by 0.04 × 10²¹ V/m² where it is small.", "Where the asymmetry is near 1, Vzz's sign and axis say little.", "The remaining notes are on the crystal's structure and ground state.", "The magnetic order is undecided, since the lowest states are too close to rank with confidence. DFT often gives a metal weak moments that the real one lacks, so this one's may not be real."]}, "run_times": {"this_property": ["r²SCAN single point with electric field gradients, 2 runs (18 atoms, spin-polarised): 62 s (192 k-points) and 2.1 min (500 k-points) on 16 vCPUs (AMD EPYC).", "r²SCAN single point (18 atoms, 192 k-points, spin-polarised): 78 s on 16 vCPUs (AMD EPYC).", "Together these used 70 vCPU-minutes."]}}